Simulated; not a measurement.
{"formula": "CdAs2", "space_group": "P2_1/c", "property": "electric field gradients and quadrupole couplings", "method": {"name": "r²SCAN+rVV10", "program": "dft", "known_error": "In our tests on 74 crystals, 83 quadrupole couplings of various elements lay typically 10% from the measured ones, and within 25% four times in five, though small ones can be far off."}, "notes": ["The gradients are for atoms at rest. Vzz is the tensor's principal value of largest size. A coupling is the size of eQVzz/h, for the isotope's tabulated quadrupole moment Q (Stone, IAEA, INDC(NDS)-0833, 2021). A site's number counts its element's sites in the structure's order."], "caution": "The crystal's structure or ground state is in some doubt; see the notes after the results.", "structure": {"cell": {"a": 9.915, "b": 7.981, "c": 8.391, "beta": 102.24}, "sites": [["Cd", "4e", 0.0718, 0.2465, 0.3889], ["Cd", "4e", 0.3924, 0.6008, 0.2264], ["As", "4e", 0.0872, 0.7396, 0.9001], ["As", "4e", 0.2359, 0.5162, 0.4412], ["As", "4e", 0.2476, 0.5083, 0.9283], ["As", "4e", 0.3741, 0.567, 0.7145]], "relaxed_in": "r²SCAN+rVV10", "starting_structure": "a guess, made by putting other elements into another crystal's structure, and relaxing or resizing it with learned potentials"}, "values": {"sites": {"Cd1": {"Vzz_1e21_V_per_m2": 4.63, "asymmetry": 0.32}, "Cd2": {"Vzz_1e21_V_per_m2": -4.77, "asymmetry": 0.53}, "As1": {"Vzz_1e21_V_per_m2": -23.7, "asymmetry": 0.56, "Vzz_axis": "at 88° to its shortest bond (to As)", "isotope": "75As", "quadrupole_coupling_size_MHz": 178, "highest_NQR_line_MHz": 93.4}, "As2": {"Vzz_1e21_V_per_m2": -20.6, "asymmetry": 0.62, "Vzz_axis": "at 89° to its shortest bond (to As)", "isotope": "75As", "quadrupole_coupling_size_MHz": 155, "highest_NQR_line_MHz": 82.1}, "As3": {"Vzz_1e21_V_per_m2": -20.6, "asymmetry": 0.62, "Vzz_axis": "at 90° to its shortest bond (to As)", "isotope": "75As", "quadrupole_coupling_size_MHz": 155, "highest_NQR_line_MHz": 82.5}, "As4": {"Vzz_1e21_V_per_m2": -20.8, "asymmetry": 0.64, "Vzz_axis": "at 89° to its shortest bond (to As)", "isotope": "75As", "quadrupole_coupling_size_MHz": 157, "highest_NQR_line_MHz": 83.6}}}, "ground_state": {"method": "r²SCAN+rVV10", "program": "dft", "energy_above_hull_meV_per_atom": 24, "magnetic_order": "none"}, "notes_on_the_results": {"notes": ["By Löwdin's projections, As1's p orbital along the axis of Vzz holds 1.62 electrons, and the two across it 1.09 each on average; As3's p orbital along the axis of Vzz holds 1.59 electrons, and the two across it 1.07 each on average; As4's p orbital along the axis of Vzz holds 1.59 electrons, and the two across it 1.08 each on average. These counts move charge from anions to cations, so they compare only between sites with like neighbours, and to about 0.03 electron. In our tests such counts followed large changes of a gradient, but not always those of about 10%.", "The remaining notes are on the crystal's structure and ground state.", "The crystal lies 24 meV per atom above another structure of this formula, one from the Materials Project in space group I4_122.", "In r²SCAN+rVV10, a gap as narrow as this crystal's is often half the real one, or less."]}, "run_times": {"this_property": ["r²SCAN+rVV10 single point with electric field gradients (24 atoms, 60 k-points): 23 s on 16 vCPUs (AMD EPYC).", "r²SCAN+rVV10 single point (24 atoms, 60 k-points): 78 s on 16 vCPUs (AMD EPYC).", "Together these used 27 vCPU-minutes."]}}